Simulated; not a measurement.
{"formula": "Na2Bi4O7", "space_group": "C2/c", "property": "orbital make-up of the electronic states", "method": {"name": "r²SCAN, with Löwdin's projections of the states", "program": "our DFT code", "known_error": "In our tests on 61 crystals, our DFT code and VASP agreed within 0.05 eV on a centre and 1 point on a share nine times in ten, but another choice of orbitals often changes a share by 10 to 60% of itself, and typically moves a centre by 0.1 eV, or by 0.3 for an early metal's d and 0.7 for a metal's p."}, "notes": ["Our DFT code projects the states on free atoms' orbitals, made orthogonal by Löwdin's method, and our own script averages over energy, so counts and shares are approximate.", "A shell's centre is the mean energy of the middle 80% of its filled states, over all its element's atoms, and its marks are the means around their 10% and 90% points. Its count includes its share of the bonds, so a formally empty shell has one too.", "What a shell has below the lowest energy that is counted, as in the 2s bands of N, O and F, is left out, so its count can be short.", "Energies are from the valence-band top, and states are counted down to −12 eV, or −17 for Bi 6s. A shell may have gaps between its marks, so its centre is a mean and needn't be a level. Weight in a distant band can pull a mark far out, and the centre too.", "The shares of the highest filled and the lowest empty state are means over any states that are degenerate with them. Those within 0.3 eV can differ, since a flatter band nearby can outweigh that state.", "The rest of the states lies in shells that aren't named, such as most elements' outer s, or in no orbital, as between the atoms. Most metals' empty p shells aren't projected on, so their neighbours' counts and shares take in part of that weight.", "These states are calculated without spin–orbit coupling, which would split Bi 6p."], "values": {"filled_shells": {"Bi 6s": {"electrons_per_atom": 1.6, "centre_eV": -8.14, "lower_mark_eV": -9.7, "upper_mark_eV": -1.6}, "Bi 6p": {"electrons_per_atom": 1.6, "centre_eV": -2.78, "lower_mark_eV": -4.4, "upper_mark_eV": -0.7}, "O 2p": {"electrons_per_atom": 5.0, "centre_eV": -1.87, "lower_mark_eV": -4.7, "upper_mark_eV": -0.5}}, "shares_within_0.3_eV_of_the_valence_band_top_percent": {"O 2p": 79, "Bi 6p": 9, "Bi 6s": 9, "the rest": 3}, "shares_within_0.3_eV_of_the_conduction_band_bottom_percent": {"Bi 6p": 55, "O 2p": 22, "Bi 6s": 7, "the rest": 17}, "shares_of_the_highest_filled_state_percent": {"O 2p": 79, "Bi 6s": 10, "Bi 6p": 9, "the rest": 2}, "shares_of_the_lowest_empty_state_percent": {"Bi 6p": 54, "O 2p": 22, "Bi 6s": 12, "the rest": 13}}, "structure": {"cell": {"a": 11.256, "b": 17.045, "c": 5.866, "beta": 117.36}, "sites": [["Na", "8f", 0.0678, 0.0884, 0.0611], ["Bi", "8f", 0.1383, 0.2495, 0.6746], ["Bi", "8f", 0.2103, 0.4306, 0.2855], ["O", "4e", 0, 0.8133, 0.25], ["O", "8f", 0.1411, 0.1419, 0.4633], ["O", "8f", 0.1934, 0.3127, 0.0565], ["O", "8f", 0.1846, 0.0158, 0.8814]], "relaxed_in": "r²SCAN", "starting_structure": "a calculated one from the Materials Project"}, "ground_state": {"method": "r²SCAN", "program": "our DFT code", "energy_above_hull_meV_per_atom": 0, "magnetic_order": "none"}, "notes_on_the_results": {"notes": ["The remaining notes are on the crystal's structure and ground state.", "Without spin–orbit coupling, a wide gap in r²SCAN of an oxide of Bi is typically within about 10% of the measured edge of absorption."]}, "run_times": {"this_property": ["Our DFT code, r²SCAN single point with density of states (26 atoms, 5×5×5 k-mesh, 10×10×10 k-mesh for the density of states): 1.7 min on 16 vCPUs (AMD EPYC)."]}}